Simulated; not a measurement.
{"material": "amorphous Si₄₄Al₃₃Ca₂₃ oxynitride with 50% N", "family": "silicate glasses and oxynitrides", "design": {"base": "Si", "second": "Al", "second_percent": 33, "third": "Ca", "third_percent": 23, "fourth": null, "fourth_percent": 0, "nitrogen": 50}, "nominal_atomic_percent": {"Al": 14.45, "Ca": 10.07, "N": 28.11, "O": 28.11, "Si": 19.26}, "method": "One cell of this glass, which learned potentials quenched from the melt and DFT then relaxed. One cell's values scatter about the glass's. Springs kept the hot anions from pairing. So fast a quench leaves more disorder than a real glass has, and the composition may really crystallise or unmix. VASP then calculated the cells in r²SCAN+rVV10 at one k-point, without spin. A cell counts as relaxed if no force is over 0.15 eV/Å. A learned potential proposes how the ions follow a strain or a field, and directions in which it slides are pinned. That can leave one cell's modulus a fifth too high. The moduli are Voigt's averages, an upper bound. Neighbours are counted within 1.32 times the cation's usual distance to its three nearest anions, and their means are over the cations. The mean bond length averages each kind of bond's median. The formation energy is from the elements' crystals and molecules, whose runs had their own cutoff and k-meshes, with no correction. The electrons' responses are plain r²SCAN's. The spectrum is of independent electrons on a finer mesh, with the empty bands raised by HSE06's shift. Tauc's line is fitted where α is 30,000 to 200,000 per cm, and no gap is given where it ends well below the cells' lowest transitions. The index is at 633 nm, from ε∞ in a finite field, with that spectrum's dispersion.", "check_against_measurements": {"summary": "Against measurements on dense films and bulk glasses of oxides and oxynitrides, this method's mean error, and its root-mean-square error in a change, were: density 1% low and 5% (45 cases); Young's modulus 18% low and 21% (29 cases); index 1% high and 3% (34 cases); dielectric constant κ 3% low and 37% (76 cases); Tauc gap 13% low and 23% (31 cases, and 1 with no value). Over amorphous materials of all sorts, they were 1% high and 2% for 50 bond lengths, and 1% high and 13% for 53 coordination numbers. No formation energy or thermal conductivity was compared.", "properties": {"density": {"bar": "met", "least_change_taken_as_resolved": "12%"}, "Young's modulus": {"bar": "missed, with an error in a change of 21% (23% among films), against a bar of 11% and 64% for predicting no change", "least_change_taken_as_resolved": "26%"}, "refractive index": {"bar": "missed, with an error in a change of 4.1% among films, against a bar of 3.5% and 19% for predicting no change", "least_change_taken_as_resolved": "7%"}, "dielectric constant κ": {"bar": "missed, with an error in a change of 37% (45% among films), against a bar of 15% and 90% for predicting no change", "least_change_taken_as_resolved": "45%"}, "Tauc gap": {"bar": "missed, with an error in a change of 23%, against a bar of 9% and 39% for predicting no change", "least_change_taken_as_resolved": "26%"}, "mean bond length": {"bar": "missed, with an error in a change of 2.7% among films, against a bar of 2% and 22% for predicting no change", "least_change_taken_as_resolved": "4%"}, "mean coordination number": {"bar": "missed, with an error in a change of 13% (15% among films), against a bar of 10% and 69% for predicting no change", "least_change_taken_as_resolved": "17%"}}}, "atoms_in_the_cell": {"Al": 15, "Ca": 10, "N": 29, "O": 29, "Si": 20}, "density_g_per_cm3": 2.971, "youngs_modulus_gpa": 147.07, "mean_coordination": 4.644, "mean_bond_length_angstrom": 1.976, "formation_energy_ev_per_atom": -2.195, "static_dielectric_constant": 9.182, "refractive_index": 1.849, "tauc_gap_ev": 4.965, "bulk_modulus_gpa": 97.984, "shear_modulus_gpa": 58.835, "electronic_dielectric_constant": 3.336, "hse06_gap_between_levels_at_gamma_ev": 4.25, "failures": [], "structure_from_the_learned_potential": {"cubic_cell_side_angstrom": 10.78, "positions_angstrom": {"Al": [[7.053, 0.339, 8.978], [2.48, 10.584, 0.715], [3.928, 8.958, 3.403], [4.444, 1.793, 10.205], [10.714, 6.201, 4.882], [5.713, 10.303, 1.443], [8.948, 8.244, 9.261], [4.828, 7.251, 6.053], [9.681, 0.661, 7.022], [8.975, 3.712, 6.022], [7.863, 7.229, 2.715], [4.901, 6.274, 3.468], [5.511, 7.021, 9.035], [2.973, 6.366, 8.02], [1.488, 8.754, 9.258]], "Ca": [[10.266, 0.205, 10.386], [6.216, 3.529, 3.375], [9.473, 4.208, 1.106], [1.996, 4.898, 2.699], [1.449, 3.096, 10.455], [5.507, 4.173, 6.802], [1.16, 2.297, 5.494], [9.383, 10.426, 4.02], [0.01, 5.479, 7.93], [4.337, 10.295, 6.345]], "N": [[1.793, 6.368, 4.616], [8.988, 1.793, 5.748], [4.155, 7.547, 2.24], [5.485, 6.032, 0.252], [2.374, 9.213, 4.623], [6.688, 6.07, 3.553], [7.459, 6.756, 9.262], [4.336, 0.074, 0.232], [4.42, 5.628, 5.237], [9.227, 6.599, 3.959], [7.644, 5.369, 6.367], [2.678, 5.044, 0.41], [7.484, 2.86, 1.427], [8.665, 0.998, 8.51], [9.387, 8.651, 0.532], [2.639, 10.202, 8.96], [0.849, 0.784, 3.687], [7.421, 0.125, 1.048], [1.754, 6.949, 9.244], [4.893, 3.295, 0.334], [4.542, 8.267, 10.004], [10.584, 9.118, 8.669], [1.333, 1.136, 0.841], [8.969, 7.622, 7.447], [0.442, 1.497, 8.071], [6.488, 8.508, 1.146], [6.815, 10.589, 5.55], [3.208, 7.767, 6.81], [5.161, 8.446, 4.76]], "O": [[7.696, 9.527, 9.631], [2.279, 5.043, 7.024], [9.659, 1.121, 1.972], [2.782, 10.025, 2.359], [2.513, 3.769, 4.645], [6.244, 2.512, 5.514], [0.48, 7.676, 6.211], [8.151, 6.142, 1.134], [5.392, 10.492, 8.493], [0.198, 5.034, 10.203], [7.703, 8.918, 3.51], [4.38, 4.804, 2.468], [10.037, 9.957, 6.144], [6.258, 1.806, 9.735], [7.328, 4.292, 10.09], [0.29, 9.096, 2.717], [10.493, 4.691, 5.768], [5.316, 10.28, 3.14], [2.712, 1.042, 6.681], [9.949, 2.572, 10.305], [4.568, 5.707, 8.358], [0.471, 3.264, 2.25], [9.387, 3.653, 7.858], [7.564, 1.303, 3.521], [8.278, 4.021, 4.334], [0.732, 6.858, 1.172], [1.267, 9.199, 0.269], [3.061, 2.029, 9.138], [6.121, 7.475, 7.291]], "Si": [[1.43, 6.029, 10.627], [0.157, 8.388, 1.234], [7.821, 9.336, 0.534], [7.937, 5.607, 4.597], [2.767, 5.148, 5.426], [1.526, 10.057, 3.438], [6.397, 9.521, 4.32], [6.568, 3.05, 0.059], [2.073, 7.837, 5.546], [4.296, 4.82, 0.798], [10.223, 8.65, 7.083], [2.144, 0.982, 8.183], [4.267, 9.869, 9.537], [0.509, 1.63, 2.222], [8.041, 1.404, 1.962], [5.045, 7.636, 0.814], [9.712, 2.346, 8.747], [7.603, 6.683, 7.445], [7.372, 1.374, 5.227], [7.177, 5.823, 10.667]]}}, "structure_relaxed_by_dft": {"cubic_cell_side_angstrom": 10.774, "positions_angstrom": {"Al": [[7.047, 0.333, 8.952], [2.479, 10.575, 0.721], [3.928, 8.954, 3.408], [4.441, 1.793, 10.183], [10.713, 6.202, 4.88], [5.71, 10.301, 1.448], [8.93, 8.24, 9.239], [4.821, 7.238, 6.047], [9.681, 0.665, 7.019], [8.974, 3.71, 6.02], [7.866, 7.223, 2.716], [4.904, 6.25, 3.458], [5.504, 6.998, 9.042], [2.969, 6.348, 8.016], [1.486, 8.745, 9.251]], "Ca": [[10.248, 0.205, 10.383], [6.228, 3.538, 3.397], [9.472, 4.229, 1.123], [1.994, 4.895, 2.692], [1.431, 3.085, 10.444], [5.499, 4.164, 6.836], [1.146, 2.309, 5.496], [9.376, 10.423, 4.018], [0.01, 5.466, 7.925], [4.298, 10.267, 6.346]], "N": [[1.798, 6.365, 4.612], [9.005, 1.797, 5.737], [4.157, 7.531, 2.251], [5.486, 6.032, 0.243], [2.372, 9.209, 4.631], [6.691, 6.057, 3.548], [7.466, 6.76, 9.253], [4.329, 0.078, 0.229], [4.421, 5.614, 5.232], [9.234, 6.594, 3.945], [7.65, 5.359, 6.362], [2.674, 5.032, 0.405], [7.476, 2.872, 1.43], [8.659, 1.0, 8.499], [9.385, 8.649, 0.531], [2.635, 10.19, 8.935], [0.857, 0.791, 3.686], [7.427, 0.131, 1.058], [1.75, 6.94, 9.238], [4.898, 3.304, 0.296], [4.534, 8.26, 9.996], [10.573, 9.101, 8.666], [1.33, 1.136, 0.84], [8.923, 7.665, 7.406], [0.436, 1.495, 8.085], [6.476, 8.516, 1.141], [6.839, 10.587, 5.555], [3.2, 7.753, 6.808], [5.153, 8.459, 4.777]], "O": [[7.699, 9.532, 9.627], [2.278, 5.027, 7.015], [9.655, 1.121, 1.986], [2.784, 10.011, 2.359], [2.501, 3.763, 4.625], [6.261, 2.523, 5.543], [0.47, 7.661, 6.202], [8.146, 6.156, 1.134], [5.381, 10.49, 8.477], [0.19, 5.029, 10.199], [7.699, 8.906, 3.512], [4.386, 4.787, 2.455], [10.06, 9.967, 6.136], [6.261, 1.793, 9.725], [7.33, 4.293, 10.071], [0.293, 9.091, 2.72], [10.495, 4.692, 5.767], [5.315, 10.276, 3.145], [2.697, 1.041, 6.67], [9.927, 2.57, 10.318], [4.556, 5.685, 8.369], [0.467, 3.268, 2.247], [9.387, 3.652, 7.855], [7.548, 1.319, 3.527], [8.289, 4.017, 4.33], [0.734, 6.851, 1.172], [1.268, 9.193, 0.266], [3.052, 2.027, 9.129], [6.096, 7.446, 7.292]], "Si": [[1.43, 6.02, 10.619], [0.155, 8.384, 1.235], [7.818, 9.335, 0.538], [7.946, 5.607, 4.59], [2.77, 5.137, 5.415], [1.53, 10.055, 3.443], [6.397, 9.518, 4.333], [6.572, 3.048, 0.048], [2.067, 7.827, 5.546], [4.297, 4.813, 0.785], [10.211, 8.652, 7.071], [2.131, 0.979, 8.176], [4.259, 9.862, 9.527], [0.506, 1.63, 2.224], [8.034, 1.414, 1.968], [5.038, 7.633, 0.818], [9.698, 2.346, 8.753], [7.594, 6.682, 7.434], [7.386, 1.382, 5.236], [7.181, 5.826, 10.653]]}}, "run_times": ["melt and quench on the learned potential PET-MAD-S 1.6 (with VASP's single points, to correct its pressure), 6 runs (100 to 103 atoms): 3,929 to 4,127 s each on 4 vCPUs (Intel Xeon).", "r²SCAN+rVV10 relaxation in VASP, 6 runs (100 to 103 atoms): 250 to 612 s each on 16 vCPUs (AMD EPYC, Intel Xeon).", "r²SCAN response to a field in VASP, 4 runs (100 to 103 atoms): 669 to 909 s each on 16 vCPUs (Intel Xeon).", "r²SCAN+rVV10 force constants in VASP, 4 runs (100 to 103 atoms): 383 to 806 s each on 16 vCPUs (AMD EPYC, Intel Xeon).", "r²SCAN+rVV10 elastic constants in VASP, 6 runs (100 to 103 atoms): 659 to 1,356 s each on 16 vCPUs (AMD EPYC, Intel Xeon).", "HSE06 levels in VASP, 4 runs (100 to 103 atoms): 157 to 243 s each on 16 vCPUs (AMD EPYC).", "r²SCAN optical spectrum in VASP, 4 runs (100 to 103 atoms): 389 to 1,076 s each on 16 vCPUs (AMD EPYC, Intel Xeon)."]}